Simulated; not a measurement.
{"formula": "SrZnSn", "space_group": "P6_3/mmc", "property": "phonon-limited electrical resistivity", "method": {"name": "Harmonic phonons and their coupling to the electrons by linear response in PBEsol, with spin–orbit coupling, and then the Boltzmann equation, whose result our own script scales to the converged plasma energy", "program": "dft", "known_error": "In our tests on 16 heavy metals it gave 0.6 to 1.3 times the measured resistivities, and typically 0.85 times."}, "notes": ["The mesh of phonons stands for a supercell 14 Å wide. The electrons' smearing of 0.4 eV, with which the phonons were calculated, can hide a weak charge-density wave. For the sums over the Fermi surface, the phonons and their coupling were interpolated onto a much denser mesh.", "The resistivity that is given without an axis is the inverse of the conductivity's mean over directions, the mean free path is a mean too, and the plasma energy a root mean square.", "In our tests on 19 superconductors, which were without spin–orbit coupling, λ in PBEsol missed the value inferred from experiment by a factor of 1.4 on average.", "It's in PBEsol since the DFT code's linear response in r²SCAN doesn't take spin–orbit coupling."], "caution": "Some of these results are doubtful; see the notes after them.", "structure": {"cell": {"a": 4.605, "c": 9.216}, "sites": [["Sr", "2a", 0, 0, 0], ["Zn", "2c", "1/3", "2/3", 0.25], ["Sn", "2d", "1/3", "2/3", 0.75]], "relaxed_in": "r²SCAN", "starting_structure": "a calculated one from the Materials Project"}, "values": {"resistivity_300K_microohm_cm": 73, "resistivity_by_axis_300K_microohm_cm": {"a": 54, "c": 250}, "resistivity_rise_300K_percent_per_K": 0.34, "resistivity_77K_microohm_cm": 15, "resistivity_of_8nm_wire_along_best_of_three_axes_300K_microohm_cm": null, "current_weighted_mean_free_path_300K_nm": 22, "drude_lifetime_300K_fs": 25, "electronic_thermal_conductivity_by_wiedemann_franz_300K_W_per_m_K": 10, "plasma_energy_eV": 1.6, "plasma_energy_by_axis_eV": {"a": 1.9, "c": 0.92}, "root_mean_square_fermi_speed_1e6_m_per_s": 0.38, "states_of_both_spins_at_fermi_level_per_eV_per_atom": 0.2, "electron_phonon_coupling_lambda": 0.21, "transport_electron_phonon_coupling": 0.23, "phonon_energy_below_which_half_of_the_transport_coupling_lies_meV": 9.0, "phonon_energy_below_which_half_of_the_resistivity_at_77K_lies_meV": 8.8}, "ground_state": {"method": "r²SCAN", "program": "dft", "energy_above_hull_meV_per_atom": 0, "magnetic_order": "none"}, "notes_on_the_results": {"notes": ["The ground state is a semimetal, whose bands overlap by under 0.5 eV, so the values depend strongly on where the functional puts the bands' edges. Two such crystals that we compared with measurements got only about a third of their measured resistivities.", "The values aren't for the structure given, but for the one to which it relaxes again in PBEsol without spin–orbit coupling, where its volume is 3.9% smaller and its cell's proportions change by 3%.", "In μΩ cm, the resistivity is 1207 times the transport coupling, λ_tr, over the square of the plasma energy in eV, times 0.98 for how fully 300 K excites the phonons, and times 0.71 for the rest: the current favours the states that scatter least, and the bands change within kT of the Fermi level. The rise with temperature and the value at 77 K are by Ziman's formula, which at 77 K lay 10 to 80% above the full Boltzmann equation in our tests.", "A square wire 8 nm wide along a, the best of three directions at right angles, would have 149 μΩ cm, if its walls scatter every electron diffusely. That isn't converged, so it isn't among the values.", "The mean free path isn't scaled to the converged plasma energy, and its convergence with the mesh for the Fermi surface wasn't checked. With an eighth of the points on the mesh for the Fermi surface, the resistivity comes out 7% higher, and changes by up to 9% along single directions, and the wire's differs by 38%. The density of states on the mesh for the Fermi surface is 3% below the converged one, so λ is probably about as much too low. The figure that is given for the states at the Fermi level is the converged one, and not the mesh's. The phonons' own mesh wasn't refined. At q = (0.5, 0, 0) and q = (0.5, 0, 0.5) in the reciprocal axes of the cell that is given, where a distortion would double the primitive cell, the phonons are merely interpolated, so an instability there could be missed.", "The remaining notes are on the crystal's structure and ground state.", "Learned potentials relaxed some other structures of this formula and put them higher, and DFT didn't calculate them, so one may still be lower."]}, "run_times": {"this_property": ["PBEsol single point, 2 runs (6 atoms): 6 s (75 k-points) and 15 s (726 k-points) on 4 vCPUs (AMD EPYC).", "PBEsol relaxation (6 atoms, 256 k-points, 5 steps): 13 s on 4 vCPUs (AMD EPYC).", "PBEsol+SOC DFPT electron–phonon coupling with its ground state, Boltzmann resistivity and Eliashberg equations (6 atoms, 144 k-points, 18-point q-mesh, 3,888-point fine k- and q-mesh): 41 min on 60 vCPUs (AMD EPYC).", "Together these used 41 vCPU-hours."]}}